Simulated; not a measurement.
{"formula": "Sc2Ni3IrGe4", "space_group": "P-4m2", "property": "Mössbauer parameters", "of": {"nucleus": "193Ir"}, "method": {"name": "r²SCAN", "program": "dft", "known_error": "These runs use's own PAW data, which differ from the ground state's."}, "notes": ["Spin–orbit coupling is left out, which can move the gradients at and beside Ir. In our tests it moved some heavy elements' by next to nothing, and Bi's in Bi₂Se₃ by over half."], "values": {"sites": {"Ir": {"isomer_shift_mm_per_s": -0.06, "quadrupole_splitting_mm_per_s": -0.68, "Vzz_1e21_V_per_m2": -4.41, "asymmetry": 0, "Vzz_axis": "along c"}}}, "structure": {"cell": {"a": 3.897, "c": 9.983}, "sites": [["Sc", "2g", 0, 0.5, 0.2539], ["Ni", "1a", 0, 0, 0], ["Ni", "2g", 0, 0.5, 0.6299], ["Ir", "1b", 0.5, 0.5, 0], ["Ge", "1c", 0.5, 0.5, 0.5], ["Ge", "1d", 0, 0, 0.5], ["Ge", "2g", 0, 0.5, 0.8552]], "relaxed_in": "r²SCAN", "starting_structure": "a guess, made by putting other elements into a known structure and scaling its cell"}, "ground_state": {"method": "r²SCAN", "program": "dft", "energy_above_hull_meV_per_atom": 55, "magnetic_order": "none"}, "notes_on_the_results": {"notes": ["The parameters are for atoms at rest. Velocities are for the γ ray of 73 keV. The splitting has the sign of eQVzz, for the ground level's tabulated quadrupole moment Q of +751 mb (Stone, IAEA, INDC(NDS)-0833, 2021).", "By Löwdin's projections in the DFT code, Ir's d orbitals hold 8.12 electrons, and dxy + dx²−y² − (dxz + dyz)/2 − dz² is −0.03, with z along the axis of Vzz. These counts move charge from anions to cations, so they compare only between sites with like neighbours, and to about 0.03 electron. A positive imbalance makes Vzz more positive, but uneven p orbitals, which aren't counted, often outweigh it.", "The isomer shift is against Ir metal, from the density at the nucleus by a straight line that is fitted to the measured shifts of 7 sites. So few sites make the known error itself unsure, and five of them are complex ions, which we calculated in salts of our own choice."]}, "run_times": {"this_property": ["r²SCAN single point with electric field gradients (10 atoms, 2,700 k-points): 3.8 min on 4 vCPUs (Intel Xeon).", "r²SCAN single point with electric field gradients on a coarser k-mesh as a check (10 atoms, 1,280 k-points): 73 s on 4 vCPUs (Intel Xeon).", "r²SCAN single point (10 atoms, 588 k-points): 49 s on 4 vCPUs (AMD EPYC).", "Together these used 23 vCPU-minutes."]}}